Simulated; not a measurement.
{"formula": "Mg2AlSbO6", "space_group": "R3", "property": "relaxed structure and formation energy", "method": {"name": "r²SCAN", "program": "dft", "known_error": "On oxides and halides in our tests, it missed measured formation enthalpies by 0.07 eV per atom and volumes by 1% on average. Its competing phases and elements may have used any of our builds. Put on one zero, their energies agreed within 0.13 meV per atom in nine of ten, but about one magnetic run in fifty ended in another state."}, "notes": ["A learned potential took the relaxation's first steps, and DFT finished it. No distortion of lower symmetry was looked for, except any that an order of spins or orbitals brings, so the crystal may be unstable against one.", "The values with spin–orbit coupling rest on a further run, with no atom moved. All the others leave it out.", "The hull is built from a list of measured and predicted phases of these elements, in the same method. Most of those were relaxed by a learned potential and then loosely by DFT, which in a few left the potential's cell as it was.", "A label such as Mg1 counts that element's sites, in the structure's order.", "The formation energy is relative to hcp Mg, fcc Al, rhombohedral Sb and O₂ molecules.", "Our list of phases has no other structure of this formula, so none was compared.", "The gap in r²SCAN is typically 20 to 30% too narrow, by our tests."], "structure": {"cell": {"a": 5.072, "c": 13.479}, "sites": [["Mg", "3a", 0, 0, 0], ["Mg", "3a", 0, 0, 0.4996], ["Al", "3a", 0, 0, 0.2111], ["Sb", "3a", 0, 0, 0.7088], ["O", "9b", 0.0453, 0.6994, 0.2784], ["O", "9b", 0.0508, 0.3579, 0.7806]], "relaxed_in": "r²SCAN", "before_relaxation": {"source": "a calculated one from the Alexandria database", "space_group": "R3", "cell": {"a": 5.133, "c": 13.624}, "sites": [["Mg", "3a", 0, 0, 0], ["Mg", "3a", 0, 0, 0.4995], ["Al", "3a", 0, 0, 0.2117], ["Sb", "3a", 0, 0, 0.7092], ["O", "9b", 0.0451, 0.6992, 0.2783], ["O", "9b", 0.0512, 0.3594, 0.7808]]}}, "values": {"formation_energy_eV_per_atom": -2.586, "energy_above_hull_meV_per_atom": 33, "cohesive_energy_eV_per_atom": 5.25, "band_gap_eV": 4.15, "gap_is_direct": false, "least_direct_gap_eV": 4.26, "density_g_per_cm3": 4.87, "volume_Å3_per_atom": 10.01, "magnetic_order": "none", "formation_energy_with_spin_orbit_eV_per_atom": -2.582, "band_gap_with_spin_orbit_eV": 4.16, "least_direct_gap_with_spin_orbit_eV": 4.26, "dimensions_of_bonding": 3, "is_polar": true, "nearest_neighbours_Å": {"Al–O": 1.88, "Sb–O": 1.96, "Mg–O": 2.02}, "neighbours": {"Mg1": "6 O (3 at 2.03 and 3 at 2.15 Å) [MgO₆ octahedron, angles 75 to 107°]", "Mg2": "6 O (3 at 2.02 and 3 at 2.17 Å) [MgO₆ octahedron, angles 77 to 108°]", "Al": "6 O (3 at 1.88 and 3 at 1.99 Å) [AlO₆ octahedron, angles 82 to 99°]", "Sb": "6 O (3 at 1.96 and 3 at 2.03 Å) [SbO₆ octahedron, angles 83 to 98°]", "O1": "1 Al at 1.88 Å, 1 Sb at 2.03 Å and 2 Mg at 2.03 and 2.17 Å", "O2": "1 Sb at 1.96 Å, 1 Al at 1.99 Å and 2 Mg at 2.02 and 2.15 Å"}, "shortest_distances_of_other_pairs_Å": {"Mg–Sb": 2.82, "Mg–Al": 2.85, "Al–Sb": 3.67, "Mg–Mg": 3.69}, "lowest_mixture_of_other_formulas": [{"formula": "Mg4Sb2O9", "space_group": "P-3c1", "share_of_atoms": 0.5, "formation_energy_eV_per_atom": -2.375, "structure_is_from": "Alexandria"}, {"formula": "MgAl2O4", "space_group": "Fd-3m", "share_of_atoms": 0.35, "formation_energy_eV_per_atom": -3.254, "structure_is_from": "the Materials Project"}, {"formula": "MgSb2O6", "space_group": "P4_2/mnm", "share_of_atoms": 0.15, "formation_energy_eV_per_atom": -1.954, "structure_is_from": "the Materials Project"}], "energy_above_that_mixture_meV_per_atom": 33}, "notes_on_the_results": {"notes": ["Through its 6 O, Mg1 shares a face with 1 Al, edges with 3 Sb, and corners with 6 Mg (Mg–O–Mg 123 to 125°) and 3 Al. Through its 6 O, Mg2 shares a face with 1 Sb, edges with 3 Al, and corners with 6 Mg (Mg–O–Mg 123 to 125°) and 3 Sb. Through its 6 O, Al shares a face with 1 Mg, edges with 3 Mg, and corners with 3 Mg and 6 Sb. Through its 6 O, Sb shares a face with 1 Mg, edges with 3 Mg, and corners with 3 Mg and 6 Al.", "No moments survive from a start with parallel spins.", "The band gap is indirect, from a point near k = (0.17, 0.13, 0.04) to Γ. The least direct gap lies at Γ. Here k is in the reciprocal axes of the conventional cell."]}, "run_times": {"relaxation_and_ground_state": ["The learned potential PET-MAD, first guess at the structure, which DFT may not use (10 atoms): 20 s on 4 vCPUs (AMD EPYC).", "r²SCAN single point, 3 runs (10 atoms): from 7 s (4×4×4 k-mesh) to 14 s (432 k-points) on 4 vCPUs (AMD EPYC), summing to 30 s.", "r²SCAN relaxation (10 atoms, 98 k-points, 5 steps): 10 s on 4 vCPUs (AMD EPYC).", "r²SCAN single point with band energies, 2 runs (10 atoms, 98 k-points): 7 s (bands at 18 k-points) and 14 s (bands at 91 k-points) on 4 vCPUs (AMD EPYC).", "r²SCAN+SOC single point with band energies (10 atoms, 4×4×4 k-mesh, bands at 9 k-points): 13 s on 4 vCPUs (AMD EPYC).", "Together these used 6.3 vCPU-minutes."]}}